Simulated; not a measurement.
{"material": "Cr(110) on CoSi₂(111) (fluorite structure)", "family": "metal films on ceramics with which they would react", "design": {"metal": "Cr(110)", "substrate": "CoSi2(111)"}, "interface": "Cr(110) on CoSi₂(111) (fluorite structure)", "metal_structure": "bcc", "model": "A clean film on a clean face, at 0 K. It is strained to a common cell with at least six of its atoms to a layer, and never to a smaller one or a multiple of that, even where the two lattices match, so it usually meets the face at many different sites. The work of adhesion is the work to part them, or twice the metal's surface energy if that is less. The contact angle follows from it by the Young–Dupré equation.", "method": "r²SCAN+rVV10 with PAW at 450 eV, in our DFT code. The learned potential PET-MAD searched for the face's reconstruction and the film's placing, and DFT relaxed the lowest that it found, with the ceramic's lower half held and the film's outer layers rigid. There is no dipole correction. Each material's crystal and surface energy, and an insulator's band edges, were calculated once beforehand, and aren't among this design's timed runs.", "check_against_measurements": {"summary": "This method failed its check. On 45 pairs that would react, changes in the work of adhesion were 1.3 J/m² from those of liquid drops, mostly read at second hand, where 0.45 was allowed and predicting none gives 0.94. Under half of the large changes had the right sign. The drops' works were divided by 0.78, for temperature. A real drop lies on the products of its reaction, while this film lies on the unreacted crystal. The angle was not scored, and the height and any barrier are unchecked.", "properties": {}}, "warnings": ["This method makes chromium far too magnetic, with 2.4 to 2.8 μB inside test films and a lattice constant of 2.945 Å in our DFT code, and 2.7 μB and 2.950 Å for the crystal in VASP, against a measured 0.62 μB and 2.884 Å (as quoted by Harris-Lee et al. 2021, arXiv:2103.02532). Held nonmagnetic, in cells of other strains, its surface energy was a quarter higher, and its work to part about 0.1 J/m² higher on three oxides and 1.0 higher on one nitride. So its values needn't be real chromium's.", "The pair was screened for reactions by a potential with no spin, which can miss this metal's."], "work_of_adhesion_J_per_m2": 3.99, "work_to_part_J_per_m2": 3.99, "work_to_part_before_sides_relax_J_per_m2": 4.35, "work_to_part_by_PET_MAD_J_per_m2": 4.05, "given_back_as_sides_relax_J_per_m2": {"film": 0.13, "ceramic": 0.22}, "contact_angle_degrees": 74, "metal_surface_energy_J_per_m2": 3.13, "ceramic_surface_energy_mean_of_both_faces_J_per_m2": 1.98, "first_layer_above_highest_ceramic_atom_angstrom": 1.97, "first_layer_to_nearest_ceramic_atom": {"Cr–Si": {"least_angstrom": 2.34, "mean_angstrom": 2.5, "film_atoms": 16, "film_atoms_near_the_least": 14, "near_means_within_angstrom": 0.35}, "Cr–Co": {"least_angstrom": 2.65, "mean_angstrom": 2.85, "film_atoms": 16, "film_atoms_near_the_least": 12, "near_means_within_angstrom": 0.35}}, "in_the_top_angstrom_of_a_cell_of_the_bare_face": "1 Si and 1 Co", "area_angstrom2": 97.6, "film_principal_strains": [0.0248, -0.0295], "angle_as_laid_between_film_shortest_in_plane_bond_and_face_shortest_repeat_degrees": 8.9, "k_mesh": [3, 3, 1], "crystals": ["CoSi₂ is indexed in Fm-3m, with a = 5.308 Å, as DFT relaxed it. It started from the Crystallography Open Database's entry 1008148, which PET-MAD relaxed first."], "structure_relaxed_by_PET_MAD": {"cell_angstrom": [[7.506, 6.501, 0.0], [-7.506, 6.501, 0.0], [0.0, 0.0, 26.274]], "elements": ["Si", "Si", "Si", "Si", "Si", "Si", "Si", "Si", "Co", "Co", "Co", "Co", "Co", "Co", "Co", "Co", "Si", "Si", "Si", "Si", "Si", "Si", "Si", "Si", "Si", "Si", "Si", "Si", "Si", "Si", "Si", "Si", "Co", "Co", "Co", "Co", "Co", "Co", "Co", "Co", "Si", "Si", "Si", "Si", "Si", "Si", "Si", "Si", "Si", "Si", "Si", "Si", "Si", "Si", "Si", "Si", "Co", "Co", "Co", "Co", "Co", "Co", "Co", "Co", "Si", "Si", "Si", "Si", "Si", "Si", "Si", "Si", "Cr", "Cr", "Cr", "Cr", "Cr", "Cr", "Cr", "Cr", "Cr", "Cr", "Cr", "Cr", "Cr", "Cr", "Cr", "Cr", "Cr", "Cr", "Cr", "Cr", "Cr", "Cr", "Cr", "Cr", "Cr", "Cr", "Cr", "Cr", "Cr", "Cr", "Cr", "Cr", "Cr", "Cr", "Cr", "Cr", "Cr", "Cr", "Cr", "Cr", "Cr", "Cr", "Cr", "Cr", "Cr", "Cr", "Cr", "Cr", "Cr", "Cr", "Cr", "Cr", "Cr", "Cr", "Cr", "Cr", "Cr", "Cr", "Cr", "Cr", "Cr", "Cr", "Cr", "Cr"], "positions_angstrom": [[0.005, 8.673, 5.5], [-5.625, 5.423, 5.5], [1.881, 5.423, 5.5], [3.758, 8.673, 5.5], [-1.872, 5.423, 5.5], [-3.748, 8.673, 5.5], [5.635, 5.423, 5.5], [0.005, 2.173, 5.5], [-1.869, 7.591, 6.154], [0.007, 10.841, 6.154], [0.007, 4.341, 6.154], [1.884, 7.591, 6.154], [-3.746, 4.341, 6.154], [-5.623, 7.591, 6.154], [3.76, 4.341, 6.154], [5.637, 7.591, 6.154], [-3.745, 6.508, 6.939], [-1.869, 9.758, 6.939], [-1.869, 3.257, 6.939], [0.008, 6.508, 6.939], [1.884, 9.758, 6.939], [0.008, 0.007, 6.939], [1.884, 3.257, 6.939], [3.761, 6.508, 6.939], [-1.876, 7.584, 8.44], [0.0, 10.834, 8.44], [0.0, 4.334, 8.44], [1.877, 7.584, 8.44], [-3.753, 4.334, 8.44], [-5.63, 7.584, 8.44], [3.753, 4.334, 8.44], [5.63, 7.584, 8.44], [-3.753, 6.501, 9.237], [-1.877, 9.751, 9.237], [-1.877, 3.25, 9.237], [-0.0, 6.501, 9.237], [1.877, 9.751, 9.237], [0.0, 0.0, 9.237], [1.877, 3.25, 9.237], [3.753, 6.501, 9.237], [-0.016, 8.672, 10.047], [-5.628, 5.436, 9.971], [1.878, 5.436, 9.971], [3.759, 8.665, 9.99], [-1.861, 5.396, 10.017], [-3.748, 8.665, 9.99], [5.645, 5.396, 10.017], [-0.016, 2.171, 10.047], [-3.723, 6.483, 11.464], [-1.911, 9.714, 11.493], [-1.911, 3.214, 11.493], [-0.011, 6.506, 11.501], [1.9, 9.787, 11.485], [-0.011, 13.006, 11.501], [1.9, 3.286, 11.485], [3.784, 6.483, 11.464], [-0.179, 8.634, 12.533], [-5.578, 5.528, 12.307], [1.928, 5.528, 12.307], [3.723, 8.659, 12.325], [-1.736, 5.293, 12.391], [-3.783, 8.659, 12.325], [5.77, 5.293, 12.391], [-0.179, 2.133, 12.533], [-2.046, 7.387, 12.942], [0.242, 10.813, 12.968], [0.242, 4.312, 12.968], [1.792, 7.679, 12.863], [-3.743, 4.383, 12.959], [-5.714, 7.679, 12.863], [3.763, 4.383, 12.959], [5.46, 7.387, 12.942], [-2.662, 18.658, 14.831], [3.827, 16.134, 14.94], [1.011, 15.472, 14.842], [0.132, 19.533, 14.474], [-0.955, 23.477, 14.863], [3.069, 20.264, 14.766], [-5.504, 17.732, 14.807], [-1.71, 14.715, 14.996], [-3.68, 16.134, 14.94], [-4.438, 20.264, 14.766], [0.132, 13.033, 14.474], [-0.955, 16.976, 14.863], [-1.71, 21.215, 14.996], [2.002, 17.732, 14.807], [1.011, 21.973, 14.842], [4.845, 18.658, 14.831], [-2.254, 16.643, 16.798], [-3.167, 20.643, 16.785], [-5.98, 19.84, 16.672], [0.565, 17.459, 16.723], [-0.308, 21.47, 16.75], [3.392, 18.234, 16.739], [2.457, 22.265, 16.751], [6.221, 19.056, 16.708], [-4.115, 18.234, 16.739], [2.457, 15.764, 16.751], [-0.308, 14.969, 16.75], [-1.285, 19.056, 16.708], [-2.254, 23.143, 16.798], [1.527, 19.84, 16.672], [0.565, 23.96, 16.723], [4.34, 20.643, 16.785], [-2.701, 18.638, 18.691], [3.867, 16.201, 18.691], [1.052, 15.388, 18.691], [0.114, 19.451, 18.691], [-0.825, 23.514, 18.691], [2.928, 20.264, 18.691], [-5.516, 17.826, 18.691], [-1.763, 14.576, 18.691], [-3.64, 16.201, 18.692], [-4.578, 20.264, 18.692], [0.114, 12.95, 18.692], [-0.825, 17.013, 18.692], [-1.763, 21.076, 18.692], [1.99, 17.826, 18.692], [1.052, 21.889, 18.692], [4.805, 18.638, 18.692], [-2.232, 16.607, 20.774], [-3.17, 20.67, 20.774], [-5.985, 19.857, 20.774], [0.583, 17.42, 20.774], [-0.356, 21.483, 20.774], [3.398, 18.232, 20.774], [2.459, 22.295, 20.774], [6.212, 19.045, 20.774], [-4.109, 18.232, 20.774], [2.459, 15.794, 20.774], [-0.356, 14.982, 20.774], [-1.294, 19.045, 20.774], [-2.232, 23.108, 20.774], [1.521, 19.857, 20.774], [0.583, 23.92, 20.774], [4.336, 20.67, 20.774]]}, "structure_relaxed_by_DFT": {"cell_angstrom": [[7.506, 6.501, 0.0], [-7.506, 6.501, 0.0], [0.0, 0.0, 26.274]], "elements": ["Si", "Si", "Si", "Si", "Si", "Si", "Si", "Si", "Co", "Co", "Co", "Co", "Co", "Co", "Co", "Co", "Si", "Si", "Si", "Si", "Si", "Si", "Si", "Si", "Si", "Si", "Si", "Si", "Si", "Si", "Si", "Si", "Co", "Co", "Co", "Co", "Co", "Co", "Co", "Co", "Si", "Si", "Si", "Si", "Si", "Si", "Si", "Si", "Si", "Si", "Si", "Si", "Si", "Si", "Si", "Si", "Co", "Co", "Co", "Co", "Co", "Co", "Co", "Co", "Si", "Si", "Si", "Si", "Si", "Si", "Si", "Si", "Cr", "Cr", "Cr", "Cr", "Cr", "Cr", "Cr", "Cr", "Cr", "Cr", "Cr", "Cr", "Cr", "Cr", "Cr", "Cr", "Cr", "Cr", "Cr", "Cr", "Cr", "Cr", "Cr", "Cr", "Cr", "Cr", "Cr", "Cr", "Cr", "Cr", "Cr", "Cr", "Cr", "Cr", "Cr", "Cr", "Cr", "Cr", "Cr", "Cr", "Cr", "Cr", "Cr", "Cr", "Cr", "Cr", "Cr", "Cr", "Cr", "Cr", "Cr", "Cr", "Cr", "Cr", "Cr", "Cr", "Cr", "Cr", "Cr", "Cr", "Cr", "Cr", "Cr", "Cr"], "positions_angstrom": [[0.005, 8.673, 5.5], [-5.625, 5.423, 5.5], [1.881, 5.423, 5.5], [3.758, 8.673, 5.5], [-1.872, 5.423, 5.5], [-3.748, 8.673, 5.5], [5.635, 5.423, 5.5], [0.005, 2.173, 5.5], [-1.869, 7.591, 6.154], [0.007, 10.841, 6.154], [0.007, 4.341, 6.154], [1.884, 7.591, 6.154], [-3.746, 4.341, 6.154], [-5.623, 7.591, 6.154], [3.76, 4.341, 6.154], [5.637, 7.591, 6.154], [-3.745, 6.508, 6.939], [-1.869, 9.758, 6.939], [-1.869, 3.257, 6.939], [0.008, 6.508, 6.939], [1.884, 9.758, 6.939], [0.008, 0.007, 6.939], [1.884, 3.257, 6.939], [3.761, 6.508, 6.939], [-1.876, 7.584, 8.44], [0.0, 10.834, 8.44], [0.0, 4.334, 8.44], [1.877, 7.584, 8.44], [-3.753, 4.334, 8.44], [-5.63, 7.584, 8.44], [3.753, 4.334, 8.44], [5.63, 7.584, 8.44], [-3.753, 6.501, 9.237], [-1.877, 9.751, 9.237], [-1.877, 3.25, 9.237], [0.0, 6.501, 9.237], [1.877, 9.751, 9.237], [0.0, 0.0, 9.237], [1.877, 3.25, 9.237], [3.753, 6.501, 9.237], [-0.016, 8.669, 10.047], [-5.628, 5.431, 9.963], [1.879, 5.431, 9.963], [3.758, 8.667, 10.008], [-1.864, 5.397, 10.026], [-3.748, 8.667, 10.008], [5.642, 5.397, 10.026], [-0.016, 2.168, 10.047], [-3.712, 6.486, 11.473], [-1.903, 9.717, 11.489], [-1.903, 3.216, 11.489], [-0.02, 6.516, 11.488], [1.888, 9.776, 11.486], [-0.02, 13.016, 11.488], [1.888, 3.275, 11.486], [3.794, 6.486, 11.473], [-0.151, 8.638, 12.562], [-5.594, 5.514, 12.273], [1.913, 5.514, 12.273], [3.731, 8.662, 12.381], [-1.771, 5.306, 12.408], [-3.775, 8.662, 12.381], [5.735, 5.306, 12.408], [-0.151, 2.137, 12.562], [-2.006, 7.422, 12.936], [0.202, 10.83, 12.925], [0.202, 4.329, 12.925], [1.801, 7.651, 12.836], [-3.768, 4.381, 12.928], [-5.705, 7.651, 12.836], [3.738, 4.381, 12.928], [5.5, 7.422, 12.936], [-2.653, 18.687, 14.898], [3.86, 16.188, 15.02], [1.044, 15.461, 14.911], [0.103, 19.511, 14.596], [-0.894, 23.502, 14.97], [3.026, 20.29, 14.89], [-5.483, 17.837, 14.872], [-1.736, 14.689, 15.125], [-3.646, 16.188, 15.02], [-4.48, 20.29, 14.889], [0.103, 13.01, 14.596], [-0.894, 17.001, 14.97], [-1.736, 21.19, 15.125], [2.024, 17.837, 14.872], [1.044, 21.962, 14.911], [4.853, 18.687, 14.898], [-2.234, 16.67, 17.064], [-3.164, 20.695, 17.054], [-5.982, 19.895, 16.962], [0.584, 17.478, 16.979], [-0.329, 21.524, 17.032], [3.404, 18.275, 17.016], [2.463, 22.334, 17.024], [6.228, 19.076, 17.004], [-4.103, 18.275, 17.016], [2.463, 15.834, 17.024], [-0.329, 15.023, 17.032], [-1.278, 19.076, 17.004], [-2.234, 23.171, 17.064], [1.524, 19.895, 16.962], [0.584, 23.978, 16.979], [4.342, 20.695, 17.054], [-2.694, 18.68, 19.112], [3.874, 16.243, 19.112], [1.059, 15.43, 19.112], [0.121, 19.493, 19.112], [-0.817, 23.556, 19.112], [2.936, 20.306, 19.112], [-5.509, 17.868, 19.112], [-1.755, 14.618, 19.112], [-3.632, 16.243, 19.112], [-4.57, 20.306, 19.112], [0.121, 12.992, 19.112], [-0.817, 17.055, 19.112], [-1.756, 21.118, 19.112], [1.998, 17.868, 19.112], [1.059, 21.931, 19.112], [4.812, 18.68, 19.112], [-2.225, 16.649, 21.195], [-3.163, 20.712, 21.195], [-5.978, 19.899, 21.195], [0.59, 17.462, 21.195], [-0.348, 21.524, 21.195], [3.405, 18.274, 21.195], [2.467, 22.337, 21.195], [6.22, 19.087, 21.195], [-4.101, 18.274, 21.195], [2.467, 15.836, 21.195], [-0.348, 15.024, 21.195], [-1.286, 19.087, 21.195], [-2.225, 23.15, 21.195], [1.528, 19.899, 21.195], [0.59, 23.962, 21.195], [4.343, 20.712, 21.195]]}, "notes_on_the_results": {"warnings": ["By PET-MAD's energies of known phases, these two would react, by 0.20 eV an atom. This is their contact before any new phase has grown."]}, "run_times": ["search of a film's placings with PET-MAD (136 atoms): 75 s on 16 vCPUs (Intel Xeon).", "r²SCAN+rVV10 relaxation of a slab in our DFT code (136 atoms): 896 s on 60 vCPUs (AMD EPYC).", "r²SCAN+rVV10 relaxation of a slab in our DFT code, 6 runs (64 to 72 atoms): 41 to 596 s each on 16 vCPUs (AMD EPYC, Intel Xeon)."]}